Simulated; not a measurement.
{"formula": "Tm2O2(CN2)", "space_group": "P-3m1", "property": "refractive index and optical absorption", "method": {"name": "r²SCAN by independent particles, moved to HSE06's gap, without excitons, local fields, phonons or spin–orbit coupling", "program": "our DFT code"}, "notes": ["Local fields, which are strong in a molecule or a molecular ion, would lower the index most along its bonds, and can halve the birefringence, though they hardly changed a carbonate's. The 4f electrons of Tm are held in the core, so every transition from or to them is missing, and the real crystal can absorb light below these onsets.", "The remaining notes are on the crystal's structure and ground state.", "Tm is calculated as trivalent, with its 4f electrons held in the core, so their moment and levels are left out. Its PAW file is pslibrary's, regenerated with an added f projector that was set by agreement with VASP.", "The gap in r²SCAN is usually too narrow, but the 4f levels that are left out, above all Pr's and Tb's, can really lie inside a wide gap, and make the real one narrower still."], "structure": {"cell": {"a": 3.628, "c": 8.085}, "sites": [["Tm", "2d", "1/3", "2/3", 0.3242], ["C", "1a", 0, 0, 0], ["O", "2d", "1/3", "2/3", 0.6024], ["N", "2c", 0, 0, 0.1517]], "relaxed_in": "r²SCAN", "starting_structure": "a calculated one from the Materials Project"}, "values": {"refractive_index_at_long_wavelengths": 1.94, "electronic_permittivity": 3.78, "refractive_index_at_589_nm": 1.98, "refractive_index_at_589_nm_by_polarisation": {"across c": 1.85, "along c": 2.22}, "birefringence_at_long_wavelengths": 0.337, "birefringence_at_589_nm": 0.368, "abbe_number": 40, "onset_of_direct_absorption_at_1_per_μm_eV": 6.17, "onset_above_band_gap_eV": 0.89, "onset_of_direct_absorption_at_10_per_μm_eV": 6.53, "direct_absorption_at_589_nm_per_μm": 0, "efficiency_of_an_ideal_solar_cell_0.5_μm_thick_by_direct_absorption_percent": 0.0}, "ground_state": {"method": "r²SCAN", "program": "our DFT code", "energy_above_hull_meV_per_atom": 0, "magnetic_order_without_4f_moments": "none"}, "notes_on_the_results": {"notes": ["Every transition is moved up by 0.83 eV, which makes the least direct gap 5.28 eV, as in HSE06. That is also its band gap.", "The transition across r²SCAN's least direct gap, at Γ, is forbidden or nearly so: its Kane energy 2|p|²/m is under 0.01 eV. The first transition at that point whose mean Kane energy is 1 eV or more lies 0.83 eV higher.", "Direct absorption that is under 1 per μm, but can still matter in a thick piece, begins at the least direct gap of 5.28 eV.", "Some polarisation reaches 1 per μm at 6.11 eV, and at 6.34 eV all of them do, a spread of 0.23 eV. By axis, it is first reached at 6.34 eV across c and 6.11 eV along c.", "Up to 12 eV, the mean ε₂, smoothed, has peaks of 7.3 at 7.6 eV, 5.6 at 8.8 eV and 4.3 at 9.8 eV.", "The onsets share the error of HSE06's gap. In our tests on crystals other than halides to which it gave 4 to 6 eV, HSE06 missed 14 measured band gaps by 0.4 eV on average, nearly always too narrow, and 28 edges of absorption by as much, either way.", "The remaining notes are on the crystal's structure and ground state.", "An estimate puts this formula's other structure higher. It rests on a stored DFT result in VASP's r²SCAN, shifted by a fit to the scale of our DFT code's r²SCAN. Only the shift depends on a structure that a learned potential relaxed."], "on_the_method": {"known_error": "We have no test with 4f electrons held in the core, and in our tests on 54 other crystals with direct gaps over 1.2 eV, it missed the refractive index measured below the gap by 3% on average."}}, "run_times": {"this_property": ["Our DFT code, HSE06 single point with band energies (7 atoms, 75 k-points, bands at 4 k-points): 23 s on 16 vCPUs (AMD EPYC).", "Our DFT code, r²SCAN single point with independent-particle optics, 2 runs (7 atoms, 243 k-points): 7 s (1 k-point for the optics, 23 empty bands) and 3.2 min (31 empty bands) on 4 vCPUs (AMD EPYC).", "Together these used 19 vCPU-minutes."]}}